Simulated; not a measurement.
{"formula": "LaSbO4", "space_group": "C2/c", "property": "band gap", "method": {"name": "HSE06, without phonons or spin–orbit coupling, but for the values that name the coupling", "program": "dft", "known_error": "In our tests on crystals other than halides to which it gave 4 to 6 eV, HSE06 missed 14 measured band gaps by 0.4 eV on average, nearly always too narrow, and 28 edges of absorption by as much, either way."}, "notes": ["The change that spin–orbit coupling makes to the gap is from HSE06 made self-consistent with it."], "caution": "The crystal's structure or ground state is in some doubt; see the notes after the results.", "structure": {"cell": {"a": 7.2, "b": 11.349, "c": 5.107, "beta": 126.56}, "sites": [["La", "4e", 0, 0.1436, 0.25], ["Sb", "4e", 0, 0.587, 0.25], ["O", "8f", 0.1506, 0.2959, 0.664], ["O", "8f", 0.2143, 0.4666, 0.2128]], "relaxed_in": "r²SCAN", "starting_structure": "a calculated one from the Alexandria database"}, "values": {"band_gap_eV": 4.16, "gap_type": "direct", "valence_top_at": "Γ", "conduction_bottom_at": "Γ", "least_direct_gap_eV": 4.16, "band_gap_with_spin_orbit_eV": 4.16, "least_direct_gap_with_spin_orbit_eV": 4.16}, "ground_state": {"method": "r²SCAN", "program": "dft", "energy_above_hull_meV_per_atom": 43, "band_gap_eV": 3.11, "band_gap_with_spin_orbit_eV": 3.11, "magnetic_order": "none"}, "notes_on_the_results": {"notes": ["The remaining notes are on the crystal's structure and ground state.", "The crystal lies 43 meV per atom above another structure of this formula, one from the Materials Project in space group P2_1/c."]}, "run_times": {"this_property": ["HSE06 single point with band energies, 2 runs (12 atoms): 8 s (24 k-points, bands at 1 k-point) and 13 s (36 k-points, bands at 5 k-points) on 16 vCPUs (Intel Xeon).", "HSE06+SOC single point with band energies (12 atoms, 24 k-points, bands at 1 k-point): 61 s on 16 vCPUs (Intel Xeon).", "Together these used 22 vCPU-minutes."]}}